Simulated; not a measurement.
{"formula": "NiPd5Zn2", "space_group": "Pbam", "property": "magnetic ground state among collinear orders", "method": {"name": "r²SCAN", "program": "dft", "known_error": "On metals of V to Ni other than oxides and halides in our tests, it told rightly whether a magnet has a net moment or is an antiferromagnet in 82 of 96, made strong magnets' net moments 14% too large on average, and gave moments to 13 of 22 that have no magnetic order. Its competing phases and elements may have used any of our builds. Put on one zero, their energies agreed within 0.13 meV per atom in nine of ten, but about one magnetic run in fifty ended in another state."}, "notes": ["The moments are spins alone, and a site's is that within a sphere whose radius is about 0.4 of its atom's shortest bond.", "A label such as Pd1 counts that element's sites, in the structure's order.", "Moments that are too large can reverse the polarisation's sign, as they do in iron.", "In our tests r²SCAN made most magnetic metals' net moments too large, a few by over half. A weak moment can be several times too large, and even a large one may not be real."], "caution": "Some of these results are doubtful; see the notes after them.", "values": {"magnetic_order": "ferromagnetic", "kind_of_order_is_decided_in_this_method": true, "net_moment_μB_per_formula_unit": 1.62, "magnetisation_T": 0.17, "site_moments_μB": {"Ni": 1.18, "Pd1": 0.06, "Pd2": 0.11, "Pd3": 0.11}, "spin_polarisation_at_fermi_level_percent": -40, "list_of_orders": [{"order": "parallel spins", "energy_meV_per_magnetic_atom": 0}, {"order": "spins opposed in none of the Ni–Ni pairs at 4.15 Å, none at 5.30 Å and half at 5.76 Å", "energy_meV_per_magnetic_atom": 10.1}, {"order": "spins opposed in none of the Ni–Ni pairs at 4.15 Å, all at 5.30 Å and half at 5.76 Å", "energy_meV_per_magnetic_atom": 15.6}, {"order": "spins opposed in all of the Ni–Ni pairs at 4.15 Å, all at 5.30 Å and half at 5.76 Å", "energy_meV_per_magnetic_atom": 18.0}]}, "structure": {"cell": {"a": 5.301, "b": 10.238, "c": 4.148}, "sites": [["Ni", "2a", 0, 0, 0], ["Pd", "2c", 0, 0.5, 0], ["Pd", "4g", 0.1255, 0.235, 0], ["Pd", "4h", 0.1711, 0.8863, 0.5], ["Zn", "4h", 0.1641, 0.6298, 0.5]], "relaxed_in": "r²SCAN", "starting_structure": "a calculated one from the Alexandria database"}, "ground_state": {"method": "r²SCAN", "program": "dft", "energy_above_hull_meV_per_atom": 44}, "notes_on_the_results": {"notes": ["By their coarse meshes of k-points, the list's energies can be several meV off.", "The polarisation is averaged over about 0.1 eV, and is negative since it favours the minority spin.", "This is the lowest state found from nine collinear starts. The list's distances and energies, per Ni, are from rougher runs with fewer k-points, on the structure relaxed from parallel spins. With the full k-points, and relaxed only where that promised a gain, the best other state of short period (spins opposed in none of the pairs at 4.15 Å, none at 5.30 Å and all at 5.76 Å) lies 18.3 meV per Ni higher. An order that turns over less often, as with two layers up and two down, or unevenly, as with one spin in four, lies closer to parallel spins, at +9.1 meV per Ni with the full k-points, but isn't counted as the best other state. At least one more order whose period is longer than the shortest in its direction lies closer too, and isn't counted either. The list leaves out further states, from +20 up."]}}